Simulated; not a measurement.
{"formula": "SrPtSeO6", "space_group": "P312", "property": "band gap under pressure", "method": {"name": "r²SCAN, from cells of slightly less and more volume with the shape and atoms relaxed, at 0 K", "program": "dft", "known_error": "In our tests of r²SCAN on nine mostly stiff crystals without moments, the gap's dE/d ln V was on average 1.0 eV from the measured one and its dE/dP 7 meV per GPa, though a soft crystal's error per GPa can be many times that."}, "notes": ["The slopes leave out spin–orbit coupling, which can change them.", "The remaining notes are on the crystal's structure and ground state.", "In our tests on compounds of Rh, Ir, Pd, Pt or Au with oxygen or a halogen, the gap in r²SCAN was typically 30 to 50% narrower than HSE06's, which may itself be too wide.", "With spin–orbit coupling a gap in r²SCAN is usually too narrow, so it needn't be nearer the real one than the gap without."], "structure": {"cell": {"a": 5.064, "c": 5.388}, "sites": [["Sr", "1a", 0, 0, 0], ["Pt", "1d", "1/3", "2/3", 0.5], ["Se", "1f", "2/3", "1/3", 0.5], ["O", "6l", 0.3828, 0.0269, 0.6921]], "relaxed_in": "r²SCAN", "starting_structure": "a calculated one from the Alexandria database"}, "values": {"gap_slope_with_pressure_meV_per_GPa": 28.6, "gap_slope_with_log_volume_eV": -3.07, "least_direct_gap_slope_with_log_volume_eV": -3.3, "hydrostatic_bulk_modulus_GPa": 107}, "ground_state": {"method": "r²SCAN", "program": "dft", "energy_above_hull_meV_per_atom": 94, "band_gap_eV": 2.68, "band_gap_with_spin_orbit_eV": 2.49, "magnetic_order": "none"}, "notes_on_the_results": {"notes": ["With 2% less and more volume (steps of 0.02 in ln V), and the shape and atoms relaxed, the pressure changes by +2.24 and −2.06 GPa, which is a bulk modulus of 107 GPa. Each 1% of volume changes a by 0.18% and c by 0.64%.", "The r²SCAN gap changes by +62 meV when squeezed and by −61 meV when stretched, so dE/d ln V is −3.07 eV and dE/dP is 28.6 meV per GPa.", "The least direct gap changes by +66 meV when squeezed and by −66 meV when stretched, so its dE/d ln V is −3.30 eV and its dE/dP is 30.8 meV per GPa."]}, "run_times": {"this_property": ["r²SCAN relaxation in a fixed cell, 5 runs (9 atoms, 448 k-points): from 8 s (2 steps) to 11 s (3 steps) on 16 vCPUs (AMD EPYC), summing to 48 s.", "r²SCAN single point with band energies, 3 runs (9 atoms, bands at 37 k-points): from 10 s (96 k-points) to 12 s (81 k-points) on 4 vCPUs (AMD EPYC), summing to 32 s.", "Together these used 15 vCPU-minutes."]}}